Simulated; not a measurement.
{"formula": "Hf5TiC6", "space_group": "C2/m", "property": "orbital make-up of the electronic states", "method": {"name": "r²SCAN, with Löwdin's projections of the states", "program": "our DFT code", "known_error": "In our tests on 61 crystals, our DFT code and VASP agreed within 0.05 eV on a centre and 1 point on a share nine times in ten, but another choice of orbitals often changes a share by 10 to 60% of itself, and typically moves a centre by 0.1 eV, or by 0.3 for an early metal's d and 0.7 for a metal's p."}, "notes": ["Our DFT code projects the states on free atoms' orbitals, made orthogonal by Löwdin's method, and our own script averages over energy, so counts and shares are approximate.", "A shell's centre is the mean energy of the middle 80% of its filled states, over all its element's atoms, and its marks are the means around their 10% and 90% points. Its count includes its share of the bonds, so a formally empty shell has one too.", "Energies are from the Fermi level, and states are counted down to −17 eV. A shell may have gaps between its marks, so its centre is a mean and needn't be a level. Weight in a distant band can pull a mark far out, and the centre too.", "Densities of states are of both spins, and are converged to about 5%, except beside narrow peaks and in dips. Those at the Fermi level are averaged over about 0.1 eV, so beside a steep edge they take in its tail.", "The rest of the states lies in shells that aren't named, such as most elements' outer s, or in no orbital, as between the atoms. Most metals' empty p shells aren't projected on, so their neighbours' counts and shares take in part of that weight.", "These states are calculated without spin–orbit coupling, which would split Hf 5d."], "values": {"filled_shells": {"Hf 5d": {"electrons_per_atom": 2.8, "centre_eV": null, "lower_mark_eV": null, "upper_mark_eV": -1.5}, "Ti 3d": {"electrons_per_atom": 2.6, "centre_eV": -2.72, "lower_mark_eV": null, "upper_mark_eV": -1.3}, "C 2p": {"electrons_per_atom": 3.3, "centre_eV": -2.86, "lower_mark_eV": -4.8, "upper_mark_eV": -1.2}}, "states_at_the_fermi_level_per_eV_per_atom": 0.12, "mean_states_per_eV_per_atom_in_ranges_from_the_fermi_level": {"−1.5 to 0 eV": 0.24, "−0.3 to 0 eV": 0.11, "0 to 0.3 eV": 0.12, "0 to 1.5 eV": 0.19}, "shares_at_the_fermi_level_percent": {"C 2p": 61, "Hf 5d": 27, "Ti 3d": 9, "the rest": 3}, "states_at_the_fermi_level_per_eV_per_atom_of_its_element": {"Hf 5d": 0.077, "Ti 3d": 0.13, "C 2p": 0.15}}, "structure": {"cell": {"a": 5.627, "b": 9.749, "c": 5.627, "beta": 109.45}, "sites": [["Hf", "2a", 0, 0, 0], ["Hf", "4g", 0, 0.334, 0], ["Hf", "4h", 0, 0.1667, 0.5], ["Ti", "2d", 0, 0.5, 0.5], ["C", "4i", 0.2539, 0, 0.7471], ["C", "8j", 0.2463, 0.3358, 0.7463]], "relaxed_in": "r²SCAN", "starting_structure": "a calculated one from the Alexandria database"}, "ground_state": {"method": "r²SCAN", "program": "our DFT code", "energy_above_hull_meV_per_atom": 29, "magnetic_order": "none"}, "notes_on_the_results": {"notes": ["Part of Hf 5d lies far down, among the s bands, which pull its lower mark down to −10.4 eV, and can pull its centre too, which comes out at −3.85 eV, so neither is given as a value.", "Part of Ti 3d lies far down, among the s bands, which pull its lower mark down to −7.2 eV, so that isn't given as a value.", "Within 1.5 eV of the Fermi level the density of states, per eV and atom and averaged over about 0.1 eV, is highest (0.45) at the lower end of that range. Within 1.5 eV of the Fermi level it is lowest (0.11) at −0.20 eV."]}, "run_times": {"this_property": ["Our DFT code, r²SCAN single point with density of states (12 atoms, 448 k-points, 2,548-point k-mesh for the density of states): 57 s on 16 vCPUs (AMD EPYC)."]}}